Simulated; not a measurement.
{"formula": "LuAsSe", "space_group": "Pnma", "property": "Seebeck coefficient against doping and temperature", "of": {"carriers": "electrons"}, "method": {"name": "Boltzmann equation at a constant relaxation time, on r²SCAN's bands with spin–orbit coupling", "program": "The DFT code and BoltzTraP2 26.3.1", "known_error": "In our tests on six undoped semimetals at 300 K, it had the wrong sign in four, and missed the measured coefficients by 9 to 177 μV/K. In later tests with the DFT code on ScAs and WSi₂, whose bands overlap by over 1 eV, it had the right signs, and missed their small coefficients by up to 7 μV/K. In our tests on 18 doped crystals with gaps under 1 eV in r²SCAN, it missed 76 measured coefficients by 24 μV/K in the median, and nine in ten by under 100."}, "notes": ["BoltzTraP2 interpolated the bands from 696 k-points that symmetry leaves distinct, and misses further points near the edges by about 7 meV.", "Each mass is that of one parabolic band with as many electrons and the same conductivity or Seebeck coefficient. Those are of the electrons alone, and count the undoped crystal's own among them.", "While one sign of carrier conducts, the coefficient depends on how the relaxation time changes with energy, and not on its length. The second set of values has scattering in proportion to the density of states, which in doped crystals missed measurements by more, nearly always falling short, and sometimes had the wrong sign.", "Doping only moves the Fermi level in the static crystal's bands, which is crude at 10²¹ per cm³. Phonon drag and polarons are left out, and whether the crystal can be so doped or so heated isn't calculated."], "caution": "Some of these results are doubtful; see the notes after them.", "structure": {"cell": {"a": 17.185, "b": 3.837, "c": 3.863}, "sites": [["Lu", "4c", 0.1394, 0.25, 0.2355], ["As", "4c", 0.0014, 0.25, 0.719], ["Se", "4c", 0.312, 0.25, 0.2379]], "relaxed_in": "r²SCAN", "starting_structure": "a calculated one from the Materials Project"}, "values": {"net_doping_per_cm3": [1e+18, 1e+19, 1e+20, 1e+21], "seebeck_coefficient_microvolt_per_K": {"300 K": [-60, -185, -131, -25], "600 K": [-82, -109, -164, -53], "900 K": [-108, -115, -152, -79]}, "seebeck_coefficient_with_scattering_by_density_of_states_microvolt_per_K": {"300 K": [119, 51, -117, 16], "600 K": [30, 20, -93, 5], "900 K": [-43, -46, -79, -19]}, "seebeck_coefficient_by_axis_microvolt_per_K": {"a": {"300 K": [106, -24, -75, -48], "600 K": [260, 247, 40, -54], "900 K": [277, 276, 238, -54]}, "b": {"300 K": [-73, -192, -130, -21], "600 K": [-98, -123, -164, -44], "900 K": [-125, -131, -156, -66]}, "c": {"300 K": [-39, -172, -136, -34], "600 K": [-76, -104, -167, -74], "900 K": [-110, -118, -160, -106]}}, "conductivity_over_relaxation_time_1e18_per_ohm_m_s": {"300 K": [3.0, 3.9, 25, 200], "600 K": [11, 11, 26, 190], "900 K": [23, 24, 34, 190]}, "conductivity_over_relaxation_time_by_axis_1e18_per_ohm_m_s": {"a": {"300 K": [0.17, 0.16, 0.53, 1.2], "600 K": [0.91, 0.8, 0.56, 1.2], "900 K": [2.2, 2.1, 1.3, 1.3]}, "b": {"300 K": [6.4, 8.6, 55, 420], "600 K": [23, 24, 58, 400], "900 K": [48, 50, 73, 390]}, "c": {"300 K": [2.4, 3.0, 19, 170], "600 K": [8.7, 9.1, 21, 180], "900 K": [19, 19, 28, 180]}}, "undoped_seebeck_coefficient_microvolt_per_K": {"300 K": -40, "600 K": -79, "900 K": -107}, "undoped_seebeck_coefficient_with_scattering_by_density_of_states_microvolt_per_K": {"300 K": 123, "600 K": 30, "900 K": -42}, "undoped_seebeck_coefficient_by_axis_microvolt_per_K": {"a": {"300 K": 119, "600 K": 261, "900 K": 277}, "b": {"300 K": -52, "600 K": -95, "900 K": -125}, "c": {"300 K": -19, "600 K": -72, "900 K": -109}}, "undoped_conductivity_over_relaxation_time_1e18_per_ohm_m_s": {"300 K": 3.0, "600 K": 11, "900 K": 23}, "undoped_conductivity_over_relaxation_time_by_axis_1e18_per_ohm_m_s": {"a": {"300 K": 0.18, "600 K": 0.93, "900 K": 2.2}, "b": {"300 K": 6.3, "600 K": 23, "900 K": 48}, "c": {"300 K": 2.4, "600 K": 8.7, "900 K": 19}}, "undoped_carriers_of_each_sign_per_cm3": {"300 K": 4.9e+18, "600 K": 2.5e+19, "900 K": 6.9e+19}, "fermi_level_above_the_conduction_band_bottom_eV": {"300 K": [-0.05, -0.02, 0.05, 0.38], "600 K": [-0.06, -0.05, 0.03, 0.36], "900 K": [-0.05, -0.04, 0.02, 0.34]}, "conductivity_mass_in_electron_masses": {"300 K": [0.11, 0.11, 0.12, 0.14], "600 K": [0.12, 0.12, 0.12, 0.14], "900 K": [0.12, 0.12, 0.12, 0.15]}, "seebeck_mass_in_electron_masses": {"300 K": [1.2, 1.2, 1.1, 0.83], "600 K": [0.99, 0.99, 0.94, 0.89], "900 K": [0.88, 0.88, 0.86, 0.92]}, "highest_power_factor_over_relaxation_time_1e10_W_per_m_K2_s": {"300 K": 43, "600 K": 78, "900 K": 120}, "doping_at_that_power_factor_per_cm3": {"300 K": 8e+19, "600 K": 2e+20, "900 K": 1e+21}, "seebeck_coefficient_at_that_power_factor_microvolt_per_K": {"300 K": -148, "600 K": -137, "900 K": -79}, "with_a_coefficient_of_at_least_100_microvolt_per_K": {"highest_power_factor_over_relaxation_time_1e10_W_per_m_K2_s": {"900 K": 120}, "doping_at_that_power_factor_per_cm3": {"900 K": 3e+20}, "seebeck_coefficient_at_that_power_factor_microvolt_per_K": {"900 K": -123}}, "gap_of_these_bands_eV": 0.04}, "ground_state": {"method": "r²SCAN", "program": "dft", "energy_above_hull_meV_per_atom": 10, "magnetic_order": "none"}, "notes_on_the_results": {"notes": ["The undoped crystal's own electrons and holes change the coefficient by 10 μV/K or more up to 10¹⁹ per cm³ at 300 K, up to 10²⁰ at 600 K and up to 10²⁰ at 900 K, and the second set's often at heavier doping and lower temperature too. Those values hang on the gap, and on giving electrons and holes the same relaxation time. r²SCAN usually makes a gap too narrow.", "The bands have a gap of 0.04 eV, against a gap or overlap of under 0.05 eV without spin–orbit coupling. A narrow gap or an overlap can change much with the method, and these results with it.", "Within 0.3 eV of their bottom, the conduction bands have minima at a point near k = (0.5, 0.02, 0.47) (4 valleys, shared by 2 bands). Here k is in the reciprocal axes of the conventional cell. Valleys with a barrier of under 15 meV between them count as one.", "If the real crystal has a gap, even HSE06 may leave it too narrow or closed, since the structure was relaxed without one, which can move the bonds that set it.", "The undoped values hang on the gap, and the coefficient above all on the assumption that electrons and holes have the same relaxation time. At 300 and 600 K the two sets disagree even in its sign, so the bands alone don't settle it.", "The values without an axis are for grains of all orientations side by side. It can conduct under 5% as well along a as it does at best, so the coefficient there is of little use, and a few carriers of the other sign can set it.", "The highest power factor is sought among the dopings of 10¹⁷ to 10²¹ per cm³ that give the coefficient the carriers' own sign, and leave the Fermi level within 0.5 eV of the gap. At 900 K it is still rising at one of those limits. At 900 K its coefficient is under 100 μV/K in size, so the carriers' own conduction of heat would leave a poor thermoelectric.", "The remaining notes are on the crystal's structure and ground state.", "The ground state's bands, in r²SCAN, touch or overlap only slightly, and that functional can close a real gap."]}, "run_times": {"this_property": ["r²SCAN+SOC single point with band energies, 6 runs (12 atoms, 72 k-points): from 36 s (bands at 127 k-points) to 2.2 min (bands at 177 k-points) on 16 vCPUs, summing to 5.6 min.", "BoltzTraP2, band interpolation and Boltzmann transport (12 atoms, 11 bands, 696 irreducible k-points): 28 s on 4 vCPUs (AMD EPYC).", "BoltzTraP2, band interpolation and search for valleys (12 atoms, 11 bands, 696 irreducible k-points): 26 s on 4 vCPUs (AMD EPYC).", "Together these used 93 vCPU-minutes."]}}